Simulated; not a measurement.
{"formula": "Cs2NaTlSb2", "space_group": "Ibam", "property": "refractive index and optical absorption", "method": {"name": "r²SCAN+rVV10 by independent particles, moved to HSE06's gap, without excitons, local fields, phonons or spin–orbit coupling", "program": "dft", "known_error": "In our tests on 54 crystals with direct gaps over 1.2 eV, it missed the refractive index measured below the gap by 3% on average, while Abbe numbers were about a quarter too high, and absorption near the edge was often only half the measured."}, "notes": ["If p, d or f levels of Tl and Sb form a band edge, spin–orbit coupling mixes them, which can brighten a weak or forbidden transition, though not one that parity forbids.", "The onsets share the error of HSE06's gap. In our tests on 56 compounds of Tl, Pb or Bi, HSE06 without spin–orbit coupling missed the measured gap by 0.5 eV on average, and was usually too wide.", "The remaining notes are on the crystal's structure and ground state.", "The ground state's two gaps alone don't show whether spin–orbit coupling has inverted the bands.", "With spin–orbit coupling a gap in r²SCAN+rVV10 is usually too narrow, unless the bands are inverted, so it needn't be nearer the real one than the gap without."], "caution": "Some of these results are doubtful; see the notes after them.", "values": {"refractive_index_at_long_wavelengths": 3.07, "electronic_permittivity": 9.44, "refractive_index_at_589_nm": 3.75, "refractive_index_at_589_nm_by_polarisation": {"along a": 2.88, "along b": 3.17, "along c": 4.9}, "birefringence_at_long_wavelengths": 0.343, "birefringence_at_589_nm": 2.021, "abbe_number": null, "onset_of_direct_absorption_at_1_per_μm_eV": 1.12, "onset_above_band_gap_eV": 0.46, "onset_of_direct_absorption_at_10_per_μm_eV": 1.61, "direct_absorption_at_589_nm_per_μm": 35, "efficiency_of_an_ideal_solar_cell_0.5_μm_thick_by_direct_absorption_percent": 15.6}, "structure": {"cell": {"a": 7.41, "b": 17.164, "c": 7.42}, "sites": [["Cs", "8j", 0.24, 0.1702, 0], ["Na", "4a", 0, 0, 0.25], ["Tl", "4b", 0.5, 0, 0.25], ["Sb", "8j", 0.2247, 0.4041, 0]], "relaxed_in": "r²SCAN+rVV10", "starting_structure": "a calculated one from the Open Quantum Materials Database"}, "ground_state": {"method": "r²SCAN+rVV10", "program": "dft", "energy_above_hull_meV_per_atom": 0, "magnetic_order": "none"}, "notes_on_the_results": {"notes": ["Every transition is moved up by 0.27 eV, which makes the least direct gap 0.76 eV, as in HSE06. The band gap in HSE06 is 0.66 eV, and without phonons nothing is absorbed between the two.", "The transition across r²SCAN+rVV10's least direct gap, at Γ, is forbidden or nearly so: its Kane energy 2|p|²/m is under 0.01 eV. The first transition at that point whose mean Kane energy is 1 eV or more lies 0.52 eV higher.", "Direct absorption that is under 1 per μm, but can still matter in a thick piece, begins at the least direct gap of 0.76 eV.", "The polarisations' onsets lie close together: their spread, from where one reaches 1 per μm to where all do, is 0.06 eV.", "Up to 8 eV, the mean ε₂, smoothed by 0.1 eV, has peaks of 11 at 2.1 eV and 11 at 3.7 eV.", "Light of 589 nm lies above the direct gap, so the index there is the real part of a complex one, which we haven't tested and which can change fast with the wavelength. The mean index doesn't rise from 656 nm to 486, where it is 3.93 and 2.75, so it has no Abbe number.", "Sunlight (AM1.5G) offers 61.1 mA/cm² above the band gap of 0.66 eV, of which a film 500 nm thick on a mirror, with no reflection at its front, absorbs 44.4 by direct transitions. With only the radiative loss of a perfect absorber with that gap, a film's efficiency would be 15.6%.", "Spin–orbit coupling, which is left out, narrows the least direct gap by 0.19 eV, and may move the onsets by as much.", "Spin–orbit coupling may invert these bands, which would make this spectrum's edge false.", "The remaining notes are on the crystal's structure and ground state.", "In r²SCAN+rVV10, a gap as narrow as this crystal's is often half the real one, or less."]}, "run_times": {"this_property": ["HSE06 single point with band energies (12 atoms, 32 k-points, bands at 4 k-points): 86 s on 16 vCPUs (Intel Xeon).", "r²SCAN+rVV10 single point with independent-particle optics (12 atoms, 64 k-points, 149 bands, k·p interpolation between the k-points): 3.2 min on 4 vCPUs (Intel Xeon).", "r²SCAN+rVV10 single point with independent-particle optics (12 atoms, 64 k-points, 1 k-point for the optics, 17 empty bands): 1.8 min on 4 vCPUs (Intel Xeon).", "Together these used 43 vCPU-minutes."]}}